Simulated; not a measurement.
{"formula": "LaY3N4", "space_group": "P2/c", "property": "dielectric response", "method": {"name": "r²SCAN perturbation theory, at 0 K", "program": "dft", "known_error": "In our tests against measurements, in r²SCAN, electronic permittivities of main-group and closed-shell compounds were typically 4% too high (65 crystals)."}, "notes": ["In our tests on crystals that have gaps under 1.5 eV and no Pb or Bi, the electronic permittivity was up to 40% off.", "The indices and the reflectance, at normal incidence, hold well below the gap and above the vibrations, and the polarisability is by Clausius and Mossotti's relation. A single permittivity is a mean over directions, and the single index and the reflectance follow from the mean electronic permittivity. The principal indices are listed lowest first, and the birefringence is their spread.", "Tensors have x along a and y in the plane of a and b, and a Born tensor is that of the atom at its site's listed position, with a row for each direction of the field. An element's sites are numbered in the structure's order.", "The listed frequencies are harmonic, at Γ and transverse, with each degenerate set given once, and a negative one is imaginary. Stability away from Γ wasn't calculated."], "caution": "Some of these results are doubtful; see the notes after them.", "values": {"static_permittivity": null, "electronic_permittivity": 10.3, "ionic_permittivity": null, "refractive_index": 3.21, "principal_refractive_indices": [3.171, 3.223, 3.229], "birefringence": 0.058, "reflectance_below_the_gap": 0.275, "electronic_polarisability_Å3_per_formula_unit": 22.6, "static_permittivity_tensor": null, "electronic_permittivity_tensor": [[10.2, 0, 0.2], [0, 10.4, 0], [0.2, 0, 10.3]], "born_charges_e": [{"site": "La", "mean": 5.25, "tensor": [[5.31, 0, 0.03], [0, 5.29, 0], [0.04, 0, 5.14]]}, {"site": "Y1", "mean": 4.18, "tensor": [[4.31, 0, 0.15], [0, 4.03, 0], [0.17, 0, 4.2]]}, {"site": "Y2", "mean": 4.31, "tensor": [[4.24, 0, 0.01], [0, 4.27, 0], [-0.02, 0, 4.42]]}, {"site": "Y3", "mean": 4.22, "tensor": [[4.09, 0, -0.07], [0, 4.4, 0], [-0.09, 0, 4.17]]}, {"site": "N1", "mean": -4.37, "tensor": [[-4.35, 0.05, -0.05], [0.05, -4.39, 0.05], [-0.03, 0.06, -4.38]]}, {"site": "N2", "mean": -4.6, "tensor": [[-4.62, 0, -0.01], [-0.01, -4.61, 0.05], [-0.02, 0.02, -4.59]]}], "infrared_active_frequencies_cm-1": [-56, 37, 76, 115, 115, 116, 156, 188, 189, 202, 233, 283, 310, 332, 336, 368, 369, 377, 412, 510, 551], "permittivity_that_each_adds": null, "other_optical_frequencies_cm-1": [103, 109, 110, 132, 136, 156, 172, 182, 182, 205, 228, 232, 257, 280, 313, 328, 337, 358, 363, 384, 410, 412, 510, 553], "highest_polar_longitudinal_frequency_cm-1": 552}, "structure": {"cell": {"a": 6.129, "b": 7.083, "c": 6.119, "beta": 109.52}, "sites": [["La", "2e", 0, 0.1265, 0.25], ["Y", "2e", 0, 0.6212, 0.25], ["Y", "2f", 0.5, 0.3769, 0.25], ["Y", "2f", 0.5, 0.8692, 0.25], ["N", "4g", 0.2522, 0.3808, 0.5077], ["N", "4g", 0.2628, 0.1343, 0.9966]], "relaxed_in": "r²SCAN", "starting_structure": "a calculated one from the Alexandria database"}, "ground_state": {"method": "r²SCAN", "program": "dft", "energy_above_hull_meV_per_atom": 44, "magnetic_order": "none"}, "notes_on_the_results": {"notes": ["The least direct gap is only 0.61 eV in r²SCAN, whose gaps are usually too narrow, so the electronic permittivity and the figures that grow with it may be too large. In our tests r²SCAN's ε∞ was 7% above measurement in GaAs, but 29% in Cu₂O, whose band edge has d states.", "The static permittivity is too unsure to count as a result. A vibration at Γ is imaginary, at 56i cm⁻¹, so in r²SCAN the crystal would distort, unless zero-point motion or heat holds it. The ions' response holds only at a minimum. Moving the atoms along the vibration at 56i cm⁻¹ would lower the space group to Pc. From the electrons and the real vibrations alone, the static permittivity would be 1635 along b, and from 20.1 to 358 in the plane of a and c, with a mean of 671. That leaves out a polar vibration that came out imaginary or at zero, so a real crystal's value may be far higher for a field along that vibration's dipole.", "The lowest optical vibration's kinetic energy is 84% N and 10% Y, and the highest one's 100% N.", "By site, the lowest vibration's kinetic energy is 60% N2 and 23% N1.", "The structure's symmetry forbids piezoelectricity.", "The remaining notes are on the crystal's structure and ground state.", "At its size, the gap in r²SCAN is typically 20 to 40% too narrow, by our tests, and can be under half the real one."]}, "run_times": {"this_property": ["r²SCAN DFPT Γ-point phonons, permittivity and Born charges with their ground state (16 atoms, 144 k-points, further k-points of its own for the field's response): 4.2 min on 16 vCPUs (Intel Xeon)."]}}